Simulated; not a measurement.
{"formula": "SiAsTe3", "space_group": "R-3", "property": "point defect", "of": {"defect": "N on Te's site"}, "method": {"name": "r²SCAN+rVV10 supercell at one k-point, searched from several starting structures in PBEsol, corrected for its size, and set against HSE06's band edges", "program": "VASP 6.6.1, with our DFT code for the band edges and the permittivity, and pydefect 0.10.1 for the correction", "known_error": "Twenty-four acceptors' levels were 0.26 eV from measured ones on average, and mostly too deep; formation energies were 0.5 eV off for Schottky and Frenkel pairs, nearly all in halides, and a like calculation of neutral oxygen vacancies was 0.8 eV off."}, "notes": ["Charges from +1 to −1 were calculated, in a supercell of 50 atoms whose images lie 10.7 Å apart. There, at one mean-value k-point, away from Γ, VASP relaxed ten defect structures with PBEsol, and then, with r²SCAN+rVV10, the best at each charge that the defect held. A relaxation stops, often at its first step in the second functional, once it is predicted to gain under 4 meV more in the first or 8 meV in the second, and that gain is counted. One that runs out of steps may have up to 50 meV left. The size correction (after Kumagai and Oba) uses a static permittivity of 12 to 66 by axis.", "N₂ is taken as no richer than at 1000 K and 1 bar, and all else is at 0 K.", "Only the nearest neighbours are listed, so longer bonds may be left out.", "The remaining notes are on the crystal's structure and ground state.", "Without spin–orbit coupling, a narrow gap in r²SCAN+rVV10 of a compound of Sb, Te, Hg or Tl can be too wide as well as too narrow.", "With spin–orbit coupling a gap in r²SCAN+rVV10 is usually too narrow, so it needn't be nearer the real one than the gap without."], "caution": "Some of these results are doubtful; see the notes after them.", "structure": {"cell": {"a": 6.964, "c": 21.235}, "sites": [["Si", "6c", 0, 0, 0.0537], ["As", "6c", 0, 0, 0.3317], ["Te", "18f", 0.0026, 0.3488, 0.9127]], "relaxed_in": "r²SCAN+rVV10", "starting_structure": "a guess, made by putting other elements into another crystal's structure, and relaxing or resizing it with learned potentials"}, "values": {"host_band_gap_eV": 1.03, "stable_charges": [0, -1], "transition_levels": [{"charges": "0/-1", "above_valence_band_eV": 0.01, "below_conduction_band_eV": 1.02, "kind": "shallow acceptor"}], "formation_energy_with_fermi_level_at_valence_band_top_eV": {"0": 3.42, "-1": 3.43}, "formation_energy_with_fermi_level_in_mid_gap_eV": 2.91, "growth_for_these_energies": {"favours_the_defect": "most", "chemical_potentials_from_elements_at_0_K_eV": {"N": -2.16, "Te": 0.0}, "in_equilibrium_with": ["elemental Te", "solid SiTe₂ (structure by analogy)", "solid Si₃N₄ from the Materials Project"]}}, "ground_state": {"method": "r²SCAN+rVV10", "program": "our DFT code", "energy_above_hull_meV_per_atom": 2, "magnetic_order": "none"}, "notes_on_the_results": {"notes": ["Aligned by the mean electrostatic potential, HSE06's valence-band top lies 0.15 eV below r²SCAN+rVV10's, and its conduction-band bottom 0.11 eV above r²SCAN+rVV10's, whose gap is 0.77 eV with the supercell's settings. These values leave out spin–orbit coupling, which narrows the ground state's gap by 0.11 eV. Unless it is said below, a deep level stays put while those edges move, so its depth changes by that edge's shift.", "The level (0/−1) is shallow: no deeper state of its hole was found by a search that began in PBEsol, and a hydrogen-like model with a calculated band mass of 0.49 free-electron masses binds it by under 0.01 eV.", "At a charge of −1, it has 1 Si at 1.76 Å and 2 As at 1.98 Å, where Te had 1 Si at 2.52 Å and 2 As at 2.90 to 2.97 Å, and lies 1.1 Å off the site.", "These energies put the crystal 2 meV per atom above its competing phases of other formulas, which is within the functional's error, so it is taken as level with them, which narrows the chemical potentials' range or fixes them.", "With the Fermi level at the valence-band top, the formation energy is 5.76 eV at a charge of +1. By these runs that charge is never stable, and in a larger cell the defect may not keep it."]}, "run_times": {"this_property": ["Our DFT code, r²SCAN single point, 2 runs (10 atoms): 8 s (50 k-points) and 16 s (162 k-points) on 4 vCPUs (AMD EPYC).", "Our DFT code, r²SCAN single point with band energies, 2 runs (10 atoms, 98 k-points): 9 s (bands at 89 k-points) and 10 s (bands at 67 k-points) on 16 vCPUs (AMD EPYC).", "Our DFT code, r²SCAN single point with band energies, 3 runs (10 atoms): from 6 s (81 k-points, bands at 4 k-points) to 18 s (98 k-points, bands at 45 k-points) on 4 vCPUs (AMD EPYC), summing to 37 s.", "Our DFT code, HSE06 single point with band energies (10 atoms, 4×4×4 k-mesh, bands at 2 k-points): 3.4 min on 16 vCPUs (Intel Xeon).", "Our DFT code, r²SCAN DFPT Γ-point phonons, permittivity and Born charges with their ground state (10 atoms, 98 k-points, further k-points of its own for the field's response): 1.9 min on 16 vCPUs (AMD EPYC).", "pydefect, finite-size charge corrections, 9 runs: 3 to 4 s each on 4 vCPUs (AMD EPYC), summing to 28 s.", "Its runs, timed or not, include those on the perfect crystal, and any on an element, but not those behind its hull of competing phases."]}}